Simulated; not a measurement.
{"formula": "C20H16Cu2N4O21V8", "space_group": "P-1", "property": "Bader charges", "method": {"name": "r²SCAN+rVV10, with Bader's analysis of the density", "program": "our DFT code", "known_error": "In our tests on over 100 crystals, our DFT code's and VASP's mean charges of an element differed by 0.01 e in the median, and by about 0.3 e at most, in perchlorates, where our DFT code's match a calculation with all the electrons."}, "notes": ["Sites are numbered by element in the order of the structure's list, and are given only where an element's atoms differ by 0.05 e or more.", "A Bader charge is not an oxidation state: in a salt it's usually smaller, and in an alloy it also counts how the atoms share the space.", "Our own script averages the atoms' charges, and gives any maximum of the density on a bond between two like atoms of a non-metal or metalloid to those atoms.", "The remaining notes are on the crystal's structure and ground state.", "r²SCAN binds monovalent Cu in oxides too weakly against divalent Cu and the metal, by about 0.1 eV for each Cu atom in our test against measurement. So it makes Cu₂O unstable against CuO and Cu, though the real one is stable.", "Without a U, the gap in r²SCAN+rVV10 of a compound with moments on an open d shell can be several times too narrow.", "r²SCAN+rVV10 can choose the wrong magnetic order, or give one to a crystal that really has none."], "structure": {"cell": {"a": 7.981, "b": 9.488, "c": 11.527, "alpha": 86.08, "beta": 72.51, "gamma": 73.25}, "sites": [["N", "2i", 0.3505, 0.5481, 0.3216], ["N", "2i", 0.4398, 0.4146, 0.8926], ["H", "2i", -0.0084, 0.6977, 0.0613], ["H", "2i", 0.1039, 0.6247, 0.4534], ["H", "2i", 0.1207, 0.4679, 0.1636], ["H", "2i", 0.1542, 0.737, 0.8466], ["H", "2i", 0.178, 0.4292, 0.599], ["H", "2i", 0.2974, 0.743, 0.6622], ["H", "2i", 0.4106, 0.2903, 0.0472], ["H", "2i", 0.4871, 0.2411, 0.5396], ["Cu", "2i", 0.3161, 0.7076, 0.2043], ["V", "2i", 0.1118, 0.0839, 0.6224], ["V", "2i", 0.1284, 0.1751, 0.319], ["V", "2i", 0.1997, 0.0046, 0.0359], ["V", "2i", 0.4696, 0.0288, 0.7535], ["C", "2i", 0.1171, 0.6173, 0.013], ["C", "2i", 0.1884, 0.4912, 0.0709], ["C", "2i", 0.2082, 0.6401, 0.8936], ["C", "2i", 0.2338, 0.5404, 0.4308], ["C", "2i", 0.2775, 0.4304, 0.5115], ["C", "2i", 0.3498, 0.391, 0.0068], ["C", "2i", 0.3712, 0.5369, 0.8356], ["C", "2i", 0.4314, 0.6643, 0.6352], ["C", "2i", 0.4476, 0.3272, 0.4782], ["C", "2i", 0.4846, 0.5533, 0.7125], ["O", "1a", 0, 0, 0], ["O", "2i", 0.0324, 0.3468, 0.3175], ["O", "2i", 0.0585, 0.7914, 0.284], ["O", "2i", 0.0593, 0.9224, 0.6272], ["O", "2i", 0.1458, 0.1177, 0.1543], ["O", "2i", 0.1559, 0.147, 0.4783], ["O", "2i", 0.3066, 0.8377, 0.068], ["O", "2i", 0.3162, 0.0483, 0.6678], ["O", "2i", 0.3394, 0.0738, 0.9091], ["O", "2i", 0.3897, 0.1448, 0.2575], ["O", "2i", 0.4018, 0.861, 0.2944]], "relaxed_in": "r²SCAN+rVV10", "starting_structure": "a measured one from the Crystallography Open Database"}, "values": {"mean_charges_e": {"N": -1.31, "H": 0.12, "Cu": 1.22, "V": 2.24, "C": 0.21, "O": -1.01}, "charges_of_unlike_sites_e": {"H1": 0.09, "H2": 0.13, "H3": 0.14, "H4": 0.1, "H5": 0.1, "H6": 0.11, "H7": 0.14, "H8": 0.11, "V1": 2.27, "V2": 2.16, "V3": 2.27, "V4": 2.25, "C1": -0.01, "C2": -0.03, "C3": 0.01, "C4": 0.54, "C5": 0.0, "C6": 0.52, "C7": 0.51, "C8": 0.01, "C9": 0.0, "C10": 0.51, "O1": -1.1, "O2": -0.83, "O3": -1.0, "O4": -1.04, "O5": -1.01, "O6": -1.04, "O7": -0.95, "O8": -1.1, "O9": -1.08, "O10": -1.01, "O11": -0.93}, "mean_basin_volumes_Å3": {"N": 12.8, "H": 5.7, "Cu": 10.1, "V": 7.8, "C": 10.1, "O": 17.0}}, "ground_state": {"method": "r²SCAN+rVV10", "program": "our DFT code", "energy_above_hull_meV_per_atom": 176, "magnetic_order": "ferrimagnetic"}, "run_times": {"this_property": ["Our DFT code, r²SCAN+rVV10 single point with Bader charges (71 atoms, 60 k-points, spin-polarised): 3.7 min on 16 vCPUs (AMD EPYC)."]}}